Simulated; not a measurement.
{"formula": "Y5Ga2B8", "space_group": "P4/mbm", "property": "relaxed structure and formation energy", "method": {"name": "r²SCAN", "program": "dft", "known_error": "On alloys and other crystals with few anions or none in our tests, it missed measured formation enthalpies by 0.05 eV per atom and volumes by 1.5% on average. Its competing phases and elements may have used any of our builds. Put on one zero, their energies agreed within 0.13 meV per atom in nine of ten, but about one magnetic run in fifty ended in another state."}, "notes": ["A learned potential took the relaxation's first steps, and DFT finished it. No distortion of lower symmetry was looked for, except any that an order of spins or orbitals brings, so the crystal may be unstable against one.", "The hull is built from a list of measured and predicted phases of these elements, in the same method. Most of those were relaxed by a learned potential and then loosely by DFT, which in a few left the potential's cell as it was.", "In our tests the cohesive energies of 22 transition metals missed by 0.4 eV per atom on average, and a compound carries its elements' errors in proportion.", "The states at the Fermi level are averaged over about 0.1 eV.", "A label such as Y1 counts that element's sites, in the structure's order.", "Our list of phases has no other structure of this formula, so none was compared."], "values": {"formation_energy_eV_per_atom": -0.686, "energy_above_hull_meV_per_atom": 8, "cohesive_energy_eV_per_atom": 5.74, "band_gap_eV": 0.0, "states_at_fermi_level_per_eV_per_atom": 0.41, "unenhanced_sommerfeld_coefficient_mJ_per_K2_per_mol_of_atoms": 0.96, "density_g_per_cm3": 5.13, "volume_Å3_per_atom": 14.46, "magnetic_order": "none", "dimensions_of_bonding": 3, "is_polar": false, "nearest_neighbours_Å": {"B–B": 1.76, "Ga–Ga": 2.39, "Y–B": 2.64}, "neighbours": {"Y1": "2 B at 2.81 Å, 4 Ga at 2.91 Å and 8 Y at 3.53 Å", "Y2": "9 B at 2.64 to 2.94 Å, 3 Ga (1 at 3.10 and 2 at 3.21 Å) and 3 Y (2 at 3.53 and 1 at 3.61 Å)", "Ga": "1 Ga at 2.39 Å and 8 Y (2 at 2.91, 2 at 3.10 and 4 at 3.21 Å)", "B1": "4 B at 1.83 Å and 5 Y (4 at 2.70 and 1 at 2.81 Å)", "B2": "3 B (2 at 1.76 and 1 at 1.88 Å) and 6 Y (4 at 2.76 and 2 at 2.94 Å)", "B3": "5 B (1 at 1.76, 2 at 1.80 and 2 at 1.83 Å) and 4 Y (2 at 2.64 and 2 at 2.71 Å)"}, "lowest_mixture_of_other_formulas": [{"formula": "Y2B5", "space_group": "P2_1/c", "share_of_atoms": 0.747, "formation_energy_eV_per_atom": -0.668, "structure_is_by_analogy": true}, {"formula": "YGa", "space_group": "Cmcm", "share_of_atoms": 0.213, "formation_energy_eV_per_atom": -0.764, "structure_is_from": "the Materials Project"}, {"formula": "YGa2", "space_group": "P6/mmm", "share_of_atoms": 0.04, "formation_energy_eV_per_atom": -0.773, "structure_is_from": "the Materials Project"}], "energy_above_that_mixture_meV_per_atom": 8}, "structure": {"cell": {"a": 7.255, "c": 8.242}, "sites": [["Y", "2a", 0, 0, 0], ["Y", "8k", 0.182, 0.682, 0.281], ["Ga", "4g", 0.3836, 0.8836, 0], ["B", "4e", 0, 0, 0.3404], ["B", "4h", 0.4086, 0.9086, 0.5], ["B", "8j", 0.0401, 0.1713, 0.5]], "relaxed_in": "r²SCAN", "before_relaxation": {"source": "a guess, made by putting other elements into another crystal's structure, and relaxing or resizing it with learned potentials", "space_group": "P4/mbm", "cell": {"a": 7.239, "c": 8.381}, "sites": [["Y", "2a", 0, 0, 0], ["Y", "8k", 0.182, 0.682, 0.2839], ["Ga", "4g", 0.3832, 0.8832, 0], ["B", "4e", 0, 0, 0.3444], ["B", "4h", 0.4098, 0.9098, 0.5], ["B", "8j", 0.0397, 0.1719, 0.5]]}}, "notes_on_the_results": {"notes": ["The formation energy is relative to hcp Y (ferromagnetic in r²SCAN, unlike the real metal; the moments lower that metal by about 40 meV per Y atom), α-Ga and α-rhombohedral B.", "The relaxed crystal is itself among the listed phases, one built by analogy with a form of Y₅Si₂B₈.", "No lower state came from starting with parallel spins."]}, "run_times": {"relaxation_and_ground_state": ["The learned potential PET-MAD, first guess at the structure, which DFT may not use (30 atoms): 15 s on 4 vCPUs (AMD EPYC).", "r²SCAN single point (30 atoms, 36 k-points, spin-polarised): 36 s on 4 vCPUs (Intel Xeon).", "r²SCAN single point, 4 runs (30 atoms): from 7 s (5×5×5 k-mesh, light settings) to 15 s (5×5×5 k-mesh, spin-polarised, light settings) on 16 vCPUs (AMD EPYC), summing to 46 s.", "r²SCAN relaxation (30 atoms, 5×5×5 k-mesh, 5 steps): 14 s on 16 vCPUs (AMD EPYC).", "r²SCAN single point with band energies (30 atoms, 96 k-points, bands at 78 k-points): 16 s on 16 vCPUs (AMD EPYC).", "Together these used 24 vCPU-minutes."]}}